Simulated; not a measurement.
{"material": "amorphous Mg₀.₇Ta₀.₃O₁.₄₅ on monolayer MoS₂", "family": "amorphous insulators on monolayer channels", "design": {"channel": "MoS2", "host": "Mg", "guest": "Ta", "share": 0.3, "nitrogen": 0}, "what": "one periodic stack of amorphous Mg₀.₇Ta₀.₃O₁.₄₅ and monolayer MoS₂, with two interfaces", "formula": "Mg37Mo12Ta16H8O81S24", "method": "A stack is periodic, with one perfect trigonal prismatic sheet of 12 formula units between the two faces of a film of the insulator. The film was melted and quenched alone by the learned potential PET-MAD, with every mass set to 25 u, and four hydrogens on each face, which extra anions balance (two H₂O in an oxide). Restraints kept it within 21 Å, the anions apart, and each hydrogen on an anion near its face. That potential, with D3's dispersion, laid the sheet on the film and set the stack's height. Then r²SCAN+rVV10 relaxed its atoms for up to about eight steps at Γ, and r²SCAN at one other k-point lined up the sheet and the film's middle by the potentials at their atoms. The insulator's edges are medians over 6 cells of the glass alone, which PET-MAD quenched and r²SCAN relaxed. They are from PBE0 with 1/ε∞ of exact exchange, in one snapshot of PET-MAD's zero-point and 300 K vibrations. The sheet is cut from the 2H crystal, as r²SCAN+rVV10 relaxes that. Its edges are the free sheet's in HSE06, each moved as spin–orbit coupling moves r²SCAN's. The code is our DFT code, but for the crystal, the spin–orbit shifts and the glass's ε∞, which are VASP's.", "check_against_measurements": {"summary": "This method failed its check, against 20 barriers for holes by photoemission on MoS₂ and WS₂ of one or more layers. A change of insulator was 1.31 eV off (root mean square), where 0.5 was allowed and predicting no change gives 1.28. The values were 1.0 eV off, and the worst, one each of TiO₂ and ZnO, 2.5 eV. Three changes of channel on silica were 0.95 eV off, against 0.57. Six conduction edges by internal photoemission were from 0.4 eV too low to 1.4 eV too high. These figures are from before hydrogen was tethered to the anions in the melt. The channel's gap, which the barrier for electrons subtracts, is unchecked, as are the density, the permittivity and the bonds.", "properties": {}}, "caveats": ["The barriers rest on the dipoles of the film's faces, which the potential and the assumed amount of hydrogen set, and the standard errors leave that out. The potential feels no long-range field, and nothing keeps a film unpolarised. So a stack's barriers are for the film's middle, between faces whose own can differ by 2 eV. An insulator that is grown on a sheet may meet it quite differently, and its screening of the sheet's gap isn't included.", "A stack has a gap if r²SCAN gives it over 0.3 eV at its one k-point. The others are averaged in, and the mean is unsound if they are the majority.", "By our own rule, a cell is partly crystallised if its cations' strongest Bragg peak is over half a perfect crystal's. Glassy ones have 0.15 to 0.4 of it, and some lie between.", "The hybrid's gaps of these glasses can miss those of real films by about 2 eV either way. Silica's is 9.9 eV against a measured 8.9 (Afanas'ev and Stesmans, 2000).", "The quick quench leaves defects in some films, such as molecules of water, or silicon with under four anions."], "this_stack": {"electron_barrier_ev": 2.498, "hole_barrier_ev": 1.657, "r2scan_gap_at_one_k_point_ev": 2.09}, "mean_of_all_stacks": {"electron_barrier_ev": 2.733, "hole_barrier_ev": 1.422, "percent_with_a_gap": 100.0}, "partly_crystallised": false, "strongest_bragg_peak_of_the_cations": 0.263, "closest_pair_across_without_hydrogen": {"atoms": "S–O", "angstrom": 2.94}, "hydrogens_on_no_anion": 0, "oxygens_with_two_or_more_hydrogens": 0, "quench_ps": 14.1, "structure_from_learned_potential": {"lattice_angstrom": [[11.0, 0.0, 0.0], [-5.5, 9.526, 0.0], [0.0, 0.0, 24.124]], "sites_fractional": [["Mo", 0.2006, 0.7033, 0.0682], ["S", 0.867, 0.3711, 0.0034], ["S", 0.8704, 0.3737, 0.1323], ["Mo", 0.3684, 0.0381, 0.0687], ["S", 0.0345, 0.7041, 0.0035], ["S", 0.0343, 0.7043, 0.1328], ["Mo", 0.1994, 0.2025, 0.0673], ["S", 0.8679, 0.8708, 0.0034], ["S", 0.8689, 0.8721, 0.1325], ["Mo", 0.3681, 0.5375, 0.068], ["S", 0.0336, 0.2032, 0.0028], ["S", 0.034, 0.205, 0.1318], ["Mo", 0.5359, 0.8722, 0.0683], ["S", 0.2019, 0.5381, 0.0033], ["S", 0.2004, 0.5364, 0.1322], ["Mo", 0.5364, 0.3717, 0.0682], ["S", 0.2025, 0.0375, 0.0038], ["S", 0.2004, 0.0375, 0.1328], ["Mo", 0.703, 0.7047, 0.0683], ["S", 0.3691, 0.3711, 0.0036], ["S", 0.3661, 0.3676, 0.1305], ["Mo", 0.8684, 0.0377, 0.0679], ["S", 0.5364, 0.7056, 0.0043], ["S", 0.5365, 0.7065, 0.1323], ["Mo", 0.7023, 0.206, 0.069], ["S", 0.3683, 0.8708, 0.0042], ["S", 0.3685, 0.8703, 0.1324], ["Mo", 0.8679, 0.538, 0.0679], ["S", 0.5358, 0.2052, 0.0045], ["S", 0.5347, 0.2053, 0.1334], ["Mo", 0.0344, 0.8708, 0.068], ["S", 0.7015, 0.5381, 0.0036], ["S", 0.702, 0.5384, 0.1327], ["Mo", 0.0342, 0.3705, 0.0673], ["S", 0.7019, 0.0403, 0.0047], ["S", 0.7026, 0.0386, 0.1331], ["O", 0.7324, 0.8097, 0.4907], ["O", 0.5689, 0.6218, 0.3346], ["Ta", 0.1826, 0.1857, 0.3164], ["O", 0.4301, 0.3761, 0.556], ["Mg", 0.7232, 0.635, 0.7813], ["Mg", 0.5753, 0.7231, 0.2604], ["Mg", 0.8355, 0.2832, 0.7107], ["O", 0.9502, 0.6959, 0.7924], ["O", 0.7719, 0.5818, 0.7099], ["Mg", 0.1888, 0.8295, 0.6315], ["Ta", 0.4245, 0.0504, 0.5262], ["Mg", 0.3011, 0.3326, 0.7167], ["O", 0.4459, 0.5864, 0.8741], ["O", 0.8347, 0.3575, 0.5859], ["Mg", 0.3049, 0.2012, 0.6015], ["O", 0.817, 0.0596, 0.3317], ["Mg", 0.4697, 0.1593, 0.6705], ["Mg", 0.4314, 0.4101, 0.8396], ["O", 0.2515, 0.3753, 0.3301], ["O", 0.5417, 0.6407, 0.6587], ["Mg", 0.9543, 0.2089, 0.3922], ["Ta", 0.6809, 0.9517, 0.4783], ["O", 0.4147, 0.9613, 0.3412], ["Mg", 0.6917, 0.0782, 0.611], ["O", 0.2769, 0.2401, 0.8763], ["O", 0.6577, 0.9337, 0.8861], ["Mg", 0.8989, 0.2025, 0.2731], ["O", 0.5759, 0.2476, 0.4946], ["Mg", 0.1366, 0.9814, 0.7113], ["Mg", 0.7164, 0.2598, 0.4418], ["O", 0.453, 0.5288, 0.2391], ["Mg", 0.3663, 0.8315, 0.4086], ["O", 0.272, 0.0358, 0.651], ["O", 0.0005, 0.6315, 0.5357], ["O", 0.2873, 0.8774, 0.5595], ["Ta", 0.2224, 0.5007, 0.4851], ["O", 0.1939, 0.9573, 0.7897], ["O", 0.6194, 0.4533, 0.817], ["Mg", 0.5417, 0.0091, 0.8673], ["Mg", 0.6215, 0.0063, 0.3401], ["O", 0.565, 0.6838, 0.775], ["O", 0.7953, 0.7727, 0.8473], ["Mg", 0.9865, 0.4192, 0.8114], ["O", 0.8407, 0.4389, 0.4096], ["O", 0.3745, 0.7352, 0.731], ["O", 0.0814, 0.3936, 0.8726], ["O", 0.6914, 0.5498, 0.5801], ["O", 0.4153, 0.6207, 0.5423], ["O", 0.0415, 0.1412, 0.2641], ["O", 0.1218, 0.1925, 0.5882], ["Mg", 0.161, 0.7754, 0.4927], ["O", 0.7726, 0.2788, 0.2589], ["O", 0.6472, 0.4351, 0.3164], ["Mg", 0.8993, 0.8332, 0.4481], ["O", 0.5494, 0.9519, 0.5284], ["Ta", 0.6303, 0.2948, 0.7898], ["O", 0.0745, 0.1125, 0.3816], ["O", 0.4252, 0.1945, 0.7963], ["O", 0.9687, 0.6474, 0.6379], ["O", 0.2393, 0.8598, 0.2414], ["O", 0.6002, 0.498, 0.4618], ["O", 0.8072, 0.0434, 0.5565], ["Ta", 0.9734, 0.0374, 0.5552], ["O", 0.2158, 0.6578, 0.6199], ["O", 0.6677, 0.2002, 0.8419], ["Ta", 0.2834, 0.079, 0.8554], ["O", 0.9633, 0.8841, 0.5892], ["Mg", 0.3803, 0.498, 0.6064], ["O", 0.3973, 0.0404, 0.8962], ["O", 0.1301, 0.7865, 0.7095], ["Ta", 0.9178, 0.0714, 0.7397], ["O", 0.0996, 0.4112, 0.4269], ["O", 0.3698, 0.9744, 0.4562], ["O", 0.6294, 0.2122, 0.7182], ["O", 0.6531, 0.2074, 0.3637], ["O", 0.9366, 0.8982, 0.7402], ["O", 0.8372, 0.4217, 0.7686], ["O", 0.9951, 0.0651, 0.8171], ["Mg", 0.9091, 0.9509, 0.3131], ["O", 0.3689, 0.2108, 0.4127], ["Ta", 0.7473, 0.6463, 0.3215], ["Ta", 0.9562, 0.6056, 0.7209], ["O", 0.1075, 0.154, 0.7066], ["O", 0.0119, 0.0258, 0.4823], ["Mg", 0.6199, 0.515, 0.6571], ["O", 0.1215, 0.5842, 0.77], ["Mg", 0.2387, 0.7935, 0.7755], ["Mg", 0.4037, 0.7777, 0.5786], ["Ta", 0.809, 0.3973, 0.3357], ["Mg", 0.1619, 0.4984, 0.3443], ["O", 0.3757, 0.805, 0.8368], ["Mg", 0.8811, 0.6892, 0.5792], ["Mg", 0.6601, 0.355, 0.5653], ["O", 0.9478, 0.2446, 0.7711], ["O", 0.1082, 0.4345, 0.5497], ["O", 0.7997, 0.1341, 0.4512], ["Mg", 0.184, 0.0519, 0.4401], ["Mg", 0.6172, 0.7625, 0.8522], ["O", 0.0798, 0.8406, 0.4376], ["Mg", 0.593, 0.6135, 0.5238], ["O", 0.5695, 0.8877, 0.4154], ["Mg", 0.1287, 0.266, 0.8348], ["O", 0.2606, 0.6006, 0.2722], ["Ta", 0.5553, 0.7852, 0.7049], ["O", 0.3616, 0.2147, 0.2964], ["O", 0.1037, 0.9478, 0.3122], ["O", 0.0975, 0.9373, 0.8846], ["O", 0.7166, 0.945, 0.7388], ["O", 0.5226, 0.8615, 0.2728], ["Mg", 0.2053, 0.5725, 0.6944], ["Mg", 0.0589, 0.7701, 0.36], ["O", 0.9632, 0.3554, 0.3292], ["Mg", 0.0672, 0.2714, 0.6489], ["Mg", 0.3484, 0.6065, 0.8019], ["Ta", 0.0137, 0.5185, 0.5925], ["Mg", 0.4534, 0.4266, 0.3065], ["O", 0.9077, 0.6019, 0.318], ["Ta", 0.4409, 0.3338, 0.4766], ["O", 0.8683, 0.1469, 0.6682], ["O", 0.3001, 0.1244, 0.5216], ["O", 0.4453, 0.3287, 0.6676], ["O", 0.5474, 0.8908, 0.6424], ["O", 0.855, 0.7901, 0.3721], ["O", 0.3205, 0.4092, 0.463], ["O", 0.5455, 0.1512, 0.5958], ["O", 0.209, 0.7087, 0.3543], ["Ta", 0.3282, 0.8053, 0.2877], ["Mg", 0.4551, 0.1559, 0.3512], ["Ta", 0.9777, 0.8747, 0.8213], ["O", 0.9928, 0.4566, 0.6768], ["O", 0.2443, 0.4316, 0.665], ["O", 0.267, 0.6843, 0.4673], ["O", 0.7786, 0.7718, 0.2639], ["O", 0.29, 0.4058, 0.7879], ["H", 0.4347, 0.4864, 0.2031], ["H", 0.3109, 0.5607, 0.2528], ["H", 0.6941, 0.2552, 0.235], ["H", 0.1441, 0.9307, 0.2788], ["H", 0.4084, 0.577, 0.9109], ["H", 0.0804, 0.4075, 0.9116], ["H", 0.3295, 0.7856, 0.8724], ["H", 0.753, 0.9947, 0.8973]]}, "structure_after_r2scan": {"lattice_angstrom": [[11.0, 0.0, 0.0], [-5.5, 9.526, 0.0], [0.0, 0.0, 24.124]], "sites_fractional": [["Mo", 0.2651, 0.7228, 0.0665], ["S", 0.931, 0.3886, 0.0021], ["S", 0.9336, 0.3899, 0.1314], ["Mo", 0.4311, 0.0556, 0.0668], ["S", 0.0988, 0.7234, 0.0016], ["S", 0.0984, 0.7214, 0.1317], ["Mo", 0.2641, 0.221, 0.0659], ["S", 0.9315, 0.8891, 0.0027], ["S", 0.9324, 0.8887, 0.1325], ["Mo", 0.4325, 0.5558, 0.066], ["S", 0.0968, 0.2204, 0.0015], ["S", 0.1001, 0.2237, 0.1315], ["Mo", 0.5987, 0.8899, 0.0671], ["S", 0.2655, 0.5562, 0.0016], ["S", 0.2653, 0.5555, 0.1306], ["Mo", 0.6001, 0.3891, 0.0658], ["S", 0.2634, 0.0542, 0.0027], ["S", 0.2646, 0.0559, 0.1319], ["Mo", 0.7659, 0.7227, 0.0673], ["S", 0.4324, 0.3885, 0.001], ["S", 0.432, 0.3861, 0.1289], ["Mo", 0.9324, 0.0556, 0.0677], ["S", 0.6004, 0.7241, 0.0022], ["S", 0.5982, 0.7228, 0.1314], ["Mo", 0.7655, 0.2225, 0.0672], ["S", 0.4325, 0.8896, 0.002], ["S", 0.4309, 0.8891, 0.1316], ["Mo", 0.9325, 0.5563, 0.0664], ["S", 0.5989, 0.2212, 0.0017], ["S", 0.5982, 0.2227, 0.1313], ["Mo", 0.0981, 0.8885, 0.0673], ["S", 0.7665, 0.5574, 0.0016], ["S", 0.7655, 0.5549, 0.1316], ["Mo", 0.0988, 0.3885, 0.0661], ["S", 0.7668, 0.0565, 0.0032], ["S", 0.7656, 0.0564, 0.1326], ["O", 0.7129, 0.8002, 0.492], ["O", 0.5674, 0.6237, 0.3313], ["Ta", 0.1822, 0.1902, 0.3212], ["O", 0.425, 0.3518, 0.5564], ["Mg", 0.7086, 0.6349, 0.7845], ["Mg", 0.5747, 0.7246, 0.2579], ["Mg", 0.8162, 0.2792, 0.7101], ["O", 0.9374, 0.696, 0.7947], ["O", 0.7542, 0.5783, 0.7142], ["Mg", 0.1723, 0.8256, 0.6313], ["Ta", 0.4069, 0.0391, 0.5238], ["Mg", 0.2827, 0.3291, 0.7172], ["O", 0.4288, 0.5832, 0.8763], ["O", 0.8009, 0.3624, 0.589], ["Mg", 0.278, 0.1807, 0.597], ["O", 0.8055, 0.057, 0.3311], ["Mg", 0.4509, 0.1586, 0.6693], ["Mg", 0.4154, 0.4086, 0.8408], ["O", 0.2527, 0.3801, 0.334], ["O", 0.5254, 0.6337, 0.6622], ["Mg", 0.9395, 0.2058, 0.3934], ["Ta", 0.6659, 0.9452, 0.4782], ["O", 0.4057, 0.9521, 0.3413], ["Mg", 0.6668, 0.0681, 0.6117], ["O", 0.2626, 0.2389, 0.8779], ["O", 0.6424, 0.9348, 0.8869], ["Mg", 0.8923, 0.2027, 0.2743], ["O", 0.5539, 0.2395, 0.4923], ["Mg", 0.1174, 0.9759, 0.7116], ["Mg", 0.699, 0.2556, 0.4412], ["O", 0.4438, 0.5305, 0.2372], ["Mg", 0.3545, 0.8182, 0.4098], ["O", 0.2528, 0.0307, 0.6511], ["O", 0.9763, 0.636, 0.5383], ["O", 0.2687, 0.8694, 0.5584], ["Ta", 0.1976, 0.4856, 0.4894], ["O", 0.1777, 0.9562, 0.7906], ["O", 0.6041, 0.4514, 0.8192], ["Mg", 0.523, 0.0042, 0.8655], ["Mg", 0.611, 0.0011, 0.3403], ["O", 0.5497, 0.6843, 0.7782], ["O", 0.781, 0.7717, 0.8506], ["Mg", 0.9692, 0.4142, 0.8112], ["O", 0.822, 0.4361, 0.4096], ["O", 0.3555, 0.7285, 0.7315], ["O", 0.0641, 0.3902, 0.8733], ["O", 0.6686, 0.5537, 0.5813], ["O", 0.387, 0.594, 0.5444], ["O", 0.0427, 0.1499, 0.2685], ["O", 0.1054, 0.1923, 0.5857], ["Mg", 0.1402, 0.763, 0.4931], ["O", 0.7692, 0.2814, 0.2571], ["O", 0.645, 0.4394, 0.3112], ["Mg", 0.8797, 0.8179, 0.4494], ["O", 0.5276, 0.9352, 0.5269], ["Ta", 0.6135, 0.2938, 0.7897], ["O", 0.0575, 0.1094, 0.3828], ["O", 0.4078, 0.1931, 0.7958], ["O", 0.9455, 0.6467, 0.6405], ["O", 0.2373, 0.8593, 0.2399], ["O", 0.561, 0.4903, 0.458], ["O", 0.786, 0.0412, 0.5563], ["Ta", 0.9517, 0.0341, 0.5562], ["O", 0.1898, 0.6508, 0.6191], ["O", 0.6491, 0.195, 0.8404], ["Ta", 0.2693, 0.0786, 0.8557], ["O", 0.9407, 0.8881, 0.596], ["Mg", 0.3745, 0.4764, 0.6096], ["O", 0.3838, 0.0394, 0.896], ["O", 0.1145, 0.7838, 0.7101], ["Ta", 0.9017, 0.0689, 0.7394], ["O", 0.088, 0.4086, 0.4267], ["O", 0.3619, 0.9672, 0.4535], ["O", 0.6101, 0.2115, 0.7175], ["O", 0.6396, 0.205, 0.3618], ["O", 0.9195, 0.8949, 0.7425], ["O", 0.8197, 0.4175, 0.7694], ["O", 0.9803, 0.064, 0.8176], ["Mg", 0.9086, 0.9571, 0.3166], ["O", 0.3412, 0.1975, 0.4092], ["Ta", 0.7469, 0.6506, 0.3188], ["Ta", 0.9403, 0.6038, 0.7225], ["O", 0.0892, 0.1498, 0.7057], ["O", 0.9838, 0.0105, 0.4836], ["Mg", 0.6101, 0.515, 0.6601], ["O", 0.1005, 0.5797, 0.7694], ["Mg", 0.2202, 0.7888, 0.7762], ["Mg", 0.3776, 0.7596, 0.5773], ["Ta", 0.7974, 0.3955, 0.3352], ["Mg", 0.1522, 0.4951, 0.3455], ["O", 0.3559, 0.8003, 0.8375], ["Mg", 0.8588, 0.6935, 0.5826], ["Mg", 0.6213, 0.3495, 0.5655], ["O", 0.9278, 0.2396, 0.771], ["O", 0.068, 0.4245, 0.5485], ["O", 0.7806, 0.1289, 0.4505], ["Mg", 0.1572, 0.0444, 0.4413], ["Mg", 0.6017, 0.7589, 0.8567], ["O", 0.0645, 0.8337, 0.4382], ["Mg", 0.5724, 0.6068, 0.5223], ["O", 0.5584, 0.8779, 0.4145], ["Mg", 0.114, 0.2635, 0.8364], ["O", 0.2469, 0.5934, 0.2718], ["Ta", 0.5371, 0.7797, 0.7057], ["O", 0.3571, 0.2158, 0.296], ["O", 0.1038, 0.9503, 0.3157], ["O", 0.0853, 0.9386, 0.8865], ["O", 0.7002, 0.9419, 0.737], ["O", 0.5122, 0.8549, 0.2702], ["Mg", 0.1871, 0.568, 0.6929], ["Mg", 0.0546, 0.7684, 0.3609], ["O", 0.9522, 0.3536, 0.3306], ["Mg", 0.0512, 0.2693, 0.6473], ["Mg", 0.3366, 0.6053, 0.8021], ["Ta", 0.9836, 0.5151, 0.5934], ["Mg", 0.4516, 0.4282, 0.3042], ["O", 0.9041, 0.6028, 0.3187], ["Ta", 0.4146, 0.3182, 0.4748], ["O", 0.8519, 0.1443, 0.6671], ["O", 0.274, 0.1047, 0.5183], ["O", 0.4288, 0.3309, 0.6666], ["O", 0.5245, 0.8788, 0.642], ["O", 0.8455, 0.7898, 0.3721], ["O", 0.2675, 0.3605, 0.4758], ["O", 0.522, 0.1388, 0.5945], ["O", 0.2, 0.7034, 0.3548], ["Ta", 0.3206, 0.7999, 0.2869], ["Mg", 0.4374, 0.1424, 0.3514], ["Ta", 0.9631, 0.8736, 0.8236], ["O", 0.9726, 0.4545, 0.677], ["O", 0.228, 0.428, 0.6645], ["O", 0.2524, 0.6738, 0.4711], ["O", 0.7802, 0.7778, 0.2618], ["O", 0.2729, 0.403, 0.7888], ["H", 0.4226, 0.4859, 0.2016], ["H", 0.3033, 0.5578, 0.2541], ["H", 0.6887, 0.2573, 0.2342], ["H", 0.1448, 0.936, 0.2819], ["H", 0.3815, 0.5681, 0.9114], ["H", 0.0413, 0.3882, 0.9118], ["H", 0.3084, 0.7808, 0.8729], ["H", 0.7402, 0.0027, 0.8909]]}, "definitions": "The barrier for holes is the channel's valence edge less the insulator's, and that for electrons is the insulator's conduction edge less the channel's. By our own rule, the glass's valence edge passes over one filled level for every 20 anions, which in oxides usually puts it 0.2 to 0.7 eV under the highest, and with nitrogen can put it further. Its conduction edge passes over up to as many empty levels that are spread over fewer than ten atoms.", "run_times": ["r²SCAN and HSE06 on the channel in our DFT code, 2 runs (3 to 12 atoms): 8 to 30 s each on 16 vCPUs (AMD EPYC, Intel Xeon).", "melt, quench and vibrations of the glass with PET-MAD, 6 runs (115 atoms): 2,219 to 2,625 s each on 4 vCPUs (AMD EPYC).", "r²SCAN relaxation of the glass in our DFT code, 6 runs (115 atoms): 159 to 523 s each on 16 vCPUs (AMD EPYC).", "levels of the glass in our DFT code, once with HSE06 and twice with dielectric-dependent PBE0, 6 runs (115 atoms): 299 to 588 s each on 16 vCPUs (AMD EPYC).", "melt and quench of the film with PET-MAD, 16 runs (142 atoms): 859 to 3,323 s each on 4 vCPUs (AMD EPYC, Intel Xeon).", "relaxation of the sheet on the film with PET-MAD and D3, 16 runs (178 atoms): 377 to 754 s each on 4 vCPUs (AMD EPYC, Intel Xeon).", "r²SCAN+rVV10 relaxation of the stack in our DFT code, 16 runs (178 atoms): 63 to 123 s each on 16 vCPUs (AMD EPYC)."]}